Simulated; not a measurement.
{"formula": "TlTaS3", "space_group": "Pnma", "property": "an insulator's quasiparticle gap, as photoemission measures it", "method": {"name": "G₀W₀, starting from the crystal as relaxed in r²SCAN", "program": "dft", "settings": {"start": "HSE06"}, "as_run": ["G₀W₀ from HSE06, by the DFT code, on the structure that r²SCAN relaxed in the DFT code, with the screening's full dependence on frequency and without spin–orbit coupling or phonons."], "by_quantity": ["band gap, least direct gap: G₀W₀ from HSE06"], "in_general": "One step of many-body perturbation theory corrects a starting functional's band edges for screened exchange and correlation. Excitons, phonons and spin–orbit coupling, which usually lower absorption edges, are left out. Started from r²SCAN it averaged 0.1 eV above 24 simple solids' measured gaps, and started from HSE06 0.3, scattering by 0.2. From r²SCAN, shallow filled d levels left gaps too narrow, by 1.4 eV in CuCl and 0.5 in ZnO, probably partly because our basis is incomplete. The DFT code calculates the quasiparticle levels. Our own scripts extrapolate them in plane waves and k-points, interpolate the corrections onto the crystal's denser bands, and for heavy atoms may estimate spin–orbit coupling from its effect in r²SCAN."}, "notes": ["G₀W₀ from HSE06, by the DFT code, on the structure that r²SCAN relaxed in the DFT code, with the screening's full dependence on frequency and without spin–orbit coupling or phonons."], "caution": "Some of these results are doubtful; see the notes after them.", "structure": {"cell": {"a": 9.34, "b": 3.519, "c": 14.456}, "sites": [["Tl", "4c", 0.0253, 0.25, 0.1726], ["Ta", "4c", 0.3389, 0.25, 0.9305], ["S", "4c", 0.2461, 0.25, 0.7875], ["S", "4c", 0.3082, 0.25, 0.5], ["S", "4c", 0.479, 0.25, 0.0982]], "relaxed_in": "r²SCAN", "starting_structure": "a measured one from the Crystallography Open Database"}, "values": {"band_gap_by_G₀W₀_from_HSE06_in_eV": 1.4, "least_direct_gap_by_G₀W₀_from_HSE06_in_eV": 1.42, "excess_of_the_least_direct_gap_over_the_band_gap_by_G₀W₀_from_HSE06_in_eV": 0.03}, "notes_on_the_results": {"notes": ["Band gap by G₀W₀: 1.40 eV, indirect, from Γ to a point near k = (0.27, 0, 0). At their nearest, the two edges' k-points lie 0.18 Å⁻¹ apart. The least direct gap is 1.42 eV, at a point near k = (0.17, 0, 0). Here k is in the reciprocal axes of the conventional cell.", "In HSE06, G₀W₀'s two edge states lie 1.10 eV apart. With bare exact exchange in place of HSE06's exchange and correlation they would lie 6.3 eV apart, so screening takes back 4.9 eV. The quasiparticles' weights Z are 0.77 at the top and 0.77 at the bottom.", "Convergence: 24 k-points, with the screening and the empty bands cut off at 100 eV, give an unconverged 1.35 eV. Extrapolating the mesh, from 12 and 24 points, changes that by +0.01 eV. Extrapolating the basis, by runs with harder PAW files and cutoffs of up to 260 eV on a coarser mesh, from r²SCAN, and by a remainder that is fitted to higher cutoffs in small cells, changes it by +0.04 eV. An edge lies between the mesh's points, where the correction is interpolated. The numerical error is about ±0.06 eV, mostly from the basis.", "Spin–orbit coupling changes r²SCAN's gap by under 0.02 eV."], "on_the_method": {"caveats": ["An edge lies between the mesh's points, where the correction is interpolated. The numerical error is about ±0.06 eV, mostly from the basis."], "uncertainty_of_the_calculation": {"band gap": "0.06 eV"}}}, "run_times": {"this_calculation": ["G₀W₀@HSE06 quasiparticle energies with their ground state (20 atoms, 12 k-points, 1,167 bands, 100 eV screening cutoff): 77 s on 16 vCPUs (AMD EPYC).", "G₀W₀@HSE06 quasiparticle energies with their ground state (20 atoms, 24 k-points, 1,167 bands, 100 eV screening cutoff): 79 s on 60 vCPUs (AMD EPYC).", "G₀W₀@r²SCAN quasiparticle energies with their ground state, 2 runs (20 atoms, 3 k-points): 30 s (1,167 bands, 100 eV screening cutoff) and 48 s (1,293 bands, 105 eV screening cutoff) on 4 vCPUs (AMD EPYC).", "G₀W₀@r²SCAN quasiparticle energies with their ground state (20 atoms, 3 k-points, 2,419 bands, 165 eV screening cutoff): 74 s on 16 vCPUs (Intel Xeon).", "G₀W₀@r²SCAN quasiparticle energies with their ground state (20 atoms, 3 k-points, 4,655 bands, 260 eV screening cutoff): 91 s on 60 vCPUs (AMD EPYC).", "r²SCAN single point with band energies, 2 runs (20 atoms, 60 k-points): 10 s (bands at 3 k-points) and 12 s (bands at 9 k-points) on 4 vCPUs (AMD EPYC).", "r²SCAN+SOC single point with band energies (20 atoms, 32 k-points, with a search for the band edges over many further k-points): 55 s on 16 vCPUs (AMD EPYC).", "Together these used 3.9 vCPU-hours."]}}